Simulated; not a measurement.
{"formula": "CsRbInBr3", "space_group": "Cmmm", "property": "spin–orbit splittings at the band edges", "method": {"name": "r²SCAN with spin–orbit coupling", "program": "dft", "known_error": "In our tests on 11 semiconductors with no atom heavier than tellurium, r²SCAN's split-off energies were typically 5% under the measured ones (in Carrier and Wei, arXiv:cond-mat/0403409), while its gaps are usually too narrow, and its spin splittings have had only one test against measurement (Sakano et al., arXiv:1205.3005)."}, "notes": ["The bands, and so the gap, were made self-consistent with spin–orbit coupling, with no atom moved.", "The crystal has an inversion, which with time reversal keeps every level twofold, so no band's spins are split.", "Coordinates of k are in the reciprocal axes of the conventional cell."], "caution": "The crystal's structure or ground state is in some doubt; see the notes after the results.", "structure": {"cell": {"a": 5.967, "b": 17.653, "c": 8.615}, "sites": [["Cs", "4i", 0, 0.3393, 0], ["Rb", "4j", 0, 0.3361, 0.5], ["In", "4k", 0, 0, 0.3179], ["Br", "4l", 0, 0.5, 0.2562], ["Br", "8n", 0, 0.1725, 0.2588]], "relaxed_in": "r²SCAN+rVV10", "starting_structure": "a calculated one from the Alexandria database"}, "values": {"r²SCAN_gap_without_the_coupling_eV": 0.67, "r²SCAN_gap_with_the_coupling_eV": 0.66, "valence_top_at": "zone-boundary point k = (0.5, 0.5, 0)", "conduction_bottom_at": "near k = (0.25, 0.08, 0)", "valence_spin_splitting_meV": 0, "valence_spin_splitting_coefficient_α_eV_Å": 0, "conduction_spin_splitting_meV": 0, "conduction_spin_splitting_coefficient_α_eV_Å": 0}, "ground_state": {"method": "r²SCAN+rVV10", "program": "dft", "energy_above_hull_meV_per_atom": 61, "magnetic_order": "none"}, "notes_on_the_results": {"notes": ["Without the coupling, neither edge is a threefold level that lies clear of the other bands, so no split-off energy is given.", "The remaining notes are on the crystal's structure and ground state.", "The crystal's relaxation moved far from the starting structure.", "The crystal's relaxation began in space group C2/m with 12 atoms in the primitive cell, and ended within 0.03 Å of the higher symmetry of space group Cmmm.", "At its size, the gap in r²SCAN+rVV10 is typically 20 to 40% too narrow, by our tests, and can be under half the real one."]}, "run_times": {"this_property": ["r²SCAN single point (12 atoms, 24 k-points): 22 s on 4 vCPUs (Intel Xeon).", "r²SCAN single point (12 atoms, 120 k-points): 12 s on 16 vCPUs (Intel Xeon).", "r²SCAN single point with band energies, 2 runs (12 atoms, 48 k-points): 6 s (bands at 53 k-points) and 15 s (bands at 110 k-points) on 16 vCPUs.", "r²SCAN single point with band energies (12 atoms, 48 k-points, bands at 15 k-points): 27 s on 4 vCPUs (Intel Xeon).", "r²SCAN+SOC single point with band energies (12 atoms, 48 k-points, with a search for the band edges over many further k-points): 24 s on 16 vCPUs (Intel Xeon).", "Together these used 18 vCPU-minutes."]}}